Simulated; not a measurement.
{"formula": "Ti3VCo2", "space_group": "P4/mmm", "property": "magnetic ground state among collinear orders", "method": {"name": "r²SCAN", "program": "dft", "known_error": "On metals of V to Ni other than oxides and halides in our tests, it told rightly whether a magnet has a net moment or is an antiferromagnet in 82 of 96, made strong magnets' net moments 14% too large on average, and gave moments to 13 of 22 that have no magnetic order. Its competing phases and elements may have used any of our builds. Put on one zero, their energies agreed within 0.13 meV per atom in nine of ten, but about one magnetic run in fifty ended in another state."}, "notes": ["The moments are spins alone, and a site's is that within a sphere whose radius is about 0.4 of its atom's shortest bond.", "A label such as Ti1 counts that element's sites, in the structure's order.", "Moments that are too large can reverse the polarisation's sign, as they do in iron.", "r²SCAN puts the magnetic metals Cr, Fe and Co too low in energy beside many of their compounds, so one that has been made can seem unstable, most of all where that element is among its competing phases.", "In our tests r²SCAN made most magnetic metals' net moments too large, a few by over half. A weak moment can be several times too large, and even a large one may not be real."], "caution": "Some of these results are doubtful; see the notes after them.", "structure": {"cell": {"a": 3.014, "c": 9.239}, "sites": [["Ti", "1a", 0, 0, 0], ["Ti", "2g", 0, 0, 0.3234], ["V", "1d", 0.5, 0.5, 0.5], ["Co", "2h", 0.5, 0.5, 0.1567]], "relaxed_in": "r²SCAN", "starting_structure": "a calculated one from the Alexandria database"}, "values": {"magnetic_order": "ferrimagnetic", "kind_of_order_is_decided_in_this_method": true, "net_moment_μB_per_formula_unit": 0.49, "magnetisation_T": 0.068, "site_moments_μB": {"Ti1": 0.4, "Ti2": 0.18, "V": 1.4, "Co": -1.29}, "spin_polarisation_at_fermi_level_percent": -55, "list_of_orders": [{"order": "the ground state's order (spins opposed in none of the Co–Co pairs at 2.90 Å, none of the V–V pairs at 3.01 Å and all of the Co–V pairs at 3.17 Å)", "energy_meV_per_magnetic_atom": 0}, {"order": "spins opposed in all of the Co–Co pairs at 2.90 Å, none of the V–V pairs at 3.01 Å and all of the Co–V pairs at 3.17 Å", "energy_meV_per_magnetic_atom": 6.2}, {"order": "spins opposed in none of the Co–Co pairs at 2.90 Å, all of the V–V pairs at 3.01 Å and all of the Co–V pairs at 3.17 Å", "energy_meV_per_magnetic_atom": 16.0}]}, "ground_state": {"method": "r²SCAN", "program": "dft", "energy_above_hull_meV_per_atom": 34}, "notes_on_the_results": {"notes": ["By their coarse meshes of k-points, the list's energies can be several meV off.", "The polarisation is averaged over about 0.1 eV, and is negative since it favours the minority spin.", "Spins are parallel out to 3.01 Å, and opposed in all of the Co–V pairs at 3.17 Å and in none of the Co–Co pairs at 4.18 Å.", "This is the lowest state found from 15 collinear starts. The list's distances and energies, per V or Co atom, are from rougher runs with fewer k-points, on the structure relaxed from parallel spins. Some spins of a parallel start turned over by themselves, so there is no relaxed parallel state to compare with. The list leaves out further states, from +17.2 up."]}}